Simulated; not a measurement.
{"layers_of": "CO", "formula": "CO", "series": "Only the coverage changes.", "face": "Mo₅Si₃(110)", "about": "Part of a network of reactions for the thermal atomic layer deposition of Mo5Si3 on itself. The slab was cut from the crystal at rev-vdW-DF2's lattice (a = 9.661, c = 4.905 Å), and is 6.8 Å thick, with its lowest 39% of atoms held and Si outermost. In rev-vdW-DF2 it had the lowest surface energy of 18 endings of 3 low-index faces that aren't polar, each in its smallest cell, at chemical potentials midway between those of the film's equilibria with its two neighbouring solids. In rev-vdW-DF2's tests of this slab with Cl, CO and an adatom, a finer k-mesh than the energies' moved an energy of adsorption by up to 0.01 eV (0.7%), a wider cell (where the site was the same) by 0.010 eV (0.5%), and more held layers by 0.11 eV (5.8%), where the percentages are of those energies' mean size.", "method": "Plane-wave PAW DFT in our DFT code. rev-vdW-DF2 made the structures and vibrations, from starts that learned potentials proposed, and r²SCAN+rVV10, optB88-vdW and RPBE are single points on those structures. optB88-vdW is close kin to rev-vdW-DF2, so their agreement shows little. RPBE has no dispersion, so it binds large fragments too weakly, to the slab and to each other. A star marks what is adsorbed. Energies are electronic, with no zero-point energy unless they say so. PET-MAD ran with D3 dispersion. The slab is Mo30Si24, with its lowest 21 atoms held, in a cell of 1.01 nm² by 22.5 Å, with a dipole correction. Its k-mesh is 2×2 shifted for structures and 3×3 for energies, which are extrapolated from a Gaussian smearing of 0.2 eV. Each energy had a search for lower electronic states. rev-vdW-DF2's also tested for a magnet, and the other methods have spin only where it found one. Each layer is the lowest that was found with every copy whole and touching the slab, and with no atom of the slab over about 1.8 Å from its site. It has to repeat with the cell, so an order that doesn't fit is missed. Copies may not come within bonding distance, of about 1.25 single bonds, except by metal, Si or B atoms, or as bare P. Nothing here tests a layer against breaking up, or against a compound of the film.", "known_errors": ["Against 9 binding energies of H, O and small molecules on Ru, Rh and Ir, derived from measurements, the mean absolute error was 0.33 eV (29% of the mean size) in rev-vdW-DF2, 0.49 (43%) in r²SCAN+rVV10, 0.33 (29%) in optB88-vdW and 0.29 (25%) in RPBE. In rev-vdW-DF2, all of them were too strong. RPBE's error is mostly that of NH₃ and two alkanes, which it binds too weakly or not at all. In rev-vdW-DF2, 7 differences between them of over 0.2 eV (0.61 on average) were 25% off, and 100% had the right sign. So rev-vdW-DF2 missed our pass mark (0.2 eV and 25%, with differences under 50% off and 85% right in sign). Trends between faces are barely tested. No measured case had a halogen, a precursor or a large ligand, or was on Mo or a compound.", "Against the 7 densest layers seen in vacuum on Ru and Rh, the mean absolute error was 0.10 of a layer (17% of the mean size) in rev-vdW-DF2, 0.14 (23%) in r²SCAN+rVV10, 0.10 (17%) in optB88-vdW and 0.08 (14%) in RPBE. Ours end where one more molecule binds by under 30 kT, partly at assumed temperatures, and Cl's and Br's were 56% and 31% too dense in rev-vdW-DF2, though slow sticking may limit the measured ones. Against 2 measured falls of binding with coverage on Ru, the mean absolute error was 0.18 eV (41% of the mean size) in rev-vdW-DF2, 0.15 (34%) in r²SCAN+rVV10, 0.18 (40%) in optB88-vdW and 0.07 (16%) in RPBE. So rev-vdW-DF2 met our pass mark (20% in the layers, and 0.2 eV and 50% in the falls). No measured case was of a large ligand, or on Mo or a compound.", "For 42 random fragments and faces, a search twice as long from another seed differed by 0.010 eV a copy on average over 216 counts (4% of their mean change with coverage), and 0.24 at worst, where no atom of the slab had moved by over 0.8 Å. Where one had, it was 0.037 eV a copy on average over 69 counts (11% of their mean change with coverage), and 0.23 at worst.", "In 54 random cases with no spin in the narrower cells, VASP's r²SCAN+rVV10 gave the changes in a copy's mean energy with coverage within 0.011 eV of this program's on average (2.4% of their mean size), and 0.05 eV at worst."], "search": "At each count the learned potential PET-MAD began 80 to 112 relaxations, of ordered and random arrangements and of changes to the lowest. Another learned potential also ranked the lowest, with short anneals. DFT relaxed up to 4 of each count, and a lower one may exist.", "reaction": "CO(g) → CO*", "how_to_read": "A further copy's energy is the mean for those added since the row before. Structures have z from the clean slab's highest atom. Only the last listed copy vibrates, with everything else still, and it needn't be a typical one.", "clean_face_in_rev-vdW-DF2": {"sides_Å": [[10.04, 0.0], [-0.74, 10.01]], "repeats_of_its_smallest_cell": 3, "work_function_eV": 4.92, "highest_atoms_Å": "Mo 1.76 9.10 -2.03; Mo 5.35 5.76 -2.03; Mo 8.95 2.43 -2.03; Mo 5.74 2.58 -2.03; Mo 8.59 9.25 -2.03; Mo 2.15 5.92 -2.03; Si 4.12 0.83 -0.90; Si 6.97 7.51 -0.90; Si 0.53 4.17 -0.90; Mo 3.24 3.49 -1.02; Mo 6.84 0.16 -1.02; Mo -0.35 6.83 -1.02; Mo 1.40 1.51 -1.02; Mo 4.26 8.19 -1.02; Mo 7.85 4.85 -1.02; Si 0.16 9.18 0.00; Si 3.75 5.84 0.00; Si 7.34 2.50 0.00; Si 1.95 7.51 0.00; Si 5.55 4.17 0.00; Si 9.14 0.83 0.00"}, "layers": [{"copies": 1, "per_nm²": 1.0, "each_further_copy_eV": {"rev-vdW-DF2": -1.63, "r²SCAN+rVV10": -1.72, "optB88-vdW": -1.61, "RPBE": -1.22, "range": "0.50 eV, 32% of their mean size (0.11 eV without RPBE)", "signs": "agree"}, "in_rev-vdW-DF2": {"copies_by_their_bonds": {"C to 1 Mo": 1}, "bonds_to_the_slab_Å": {"C–Mo": "2.00"}, "mean_bader_charge_e": -0.42, "work_function_eV": 5.09, "largest_move_of_a_slab_atom_Å": 0.21, "the_last_copy's_wavenumbers_cm-1": "59 71 355 412 415 1894", "structure_Å": "C 9.07 6.16 0.99; O 8.80 5.86 2.08"}}, {"copies": 4, "per_nm²": 4.0, "each_further_copy_eV": {"rev-vdW-DF2": -1.42, "r²SCAN+rVV10": -1.49, "optB88-vdW": -1.4, "RPBE": -0.99, "range": "0.50 eV, 38% of their mean size (0.09 eV without RPBE)", "signs": "agree"}, "mean_of_all_copies_eV": {"rev-vdW-DF2": -1.47, "r²SCAN+rVV10": -1.55, "optB88-vdW": -1.45, "RPBE": -1.05}, "in_rev-vdW-DF2": {"copies_by_their_bonds": {"C to 1 Mo": 4}, "bonds_to_the_slab_Å": {"C–Mo": "2.00 to 2.02"}, "to_the_nearest_other_copy_Å": "2.72 to 4.31", "mean_bader_charge_e": -0.37, "work_function_eV": 5.48, "largest_move_of_a_slab_atom_Å": 0.26, "the_last_copy's_wavenumbers_cm-1": "54 143 387 414 433 1938", "structure_Å": "C 2.01 2.21 1.01; O 2.28 2.51 2.10; C 9.98 6.46 1.21; O 10.16 6.24 2.33; C 5.49 9.47 1.01; O 5.22 9.17 2.10; C 7.56 5.22 1.21; O 7.38 5.45 2.33"}}, {"copies": 5, "per_nm²": 5.0, "each_further_copy_eV": {"rev-vdW-DF2": -0.91, "r²SCAN+rVV10": -0.95, "optB88-vdW": -0.88, "RPBE": -0.4, "range": "0.55 eV, 70% of their mean size (0.07 eV without RPBE)", "signs": "agree"}, "mean_of_all_copies_eV": {"rev-vdW-DF2": -1.36, "r²SCAN+rVV10": -1.43, "optB88-vdW": -1.34, "RPBE": -0.92}, "in_rev-vdW-DF2": {"copies_by_their_bonds": {"C to 1 Mo": 5}, "bonds_to_the_slab_Å": {"C–Mo": "2.00 to 2.02"}, "to_the_nearest_other_copy_Å": "2.68 to 4.32", "mean_bader_charge_e": -0.35, "work_function_eV": 5.59, "largest_move_of_a_slab_atom_Å": 0.24, "the_last_copy's_wavenumbers_cm-1": "66 147 381 413 433 1940", "structure_Å": "C 1.13 1.91 1.19; O 0.95 2.15 2.31; C 9.06 6.15 1.01; O 8.79 5.86 2.10; C 6.38 0.43 1.17; O 6.14 0.60 2.29; C 4.67 7.94 1.19; O 4.93 7.78 2.31; C 3.55 3.05 1.17; O 3.74 2.82 2.29"}}, {"copies": 6, "per_nm²": 6.0, "each_further_copy_eV": {"rev-vdW-DF2": -0.85, "r²SCAN+rVV10": -0.91, "optB88-vdW": -0.81, "RPBE": -0.4, "range": "0.51 eV, 69% of their mean size (0.10 eV without RPBE)", "signs": "agree"}, "mean_of_all_copies_eV": {"rev-vdW-DF2": -1.28, "r²SCAN+rVV10": -1.34, "optB88-vdW": -1.25, "RPBE": -0.83}, "in_rev-vdW-DF2": {"copies_by_their_bonds": {"C to 1 Mo": 5, "C to 2 Si": 1}, "bonds_to_the_slab_Å": {"C–Mo": "2.00 to 2.02", "C–Si": "2.00"}, "to_the_nearest_other_copy_Å": "2.67 to 3.49", "mean_bader_charge_e": -0.44, "work_function_eV": 5.82, "largest_move_of_a_slab_atom_Å": 0.22, "the_last_copy_is_bonded": "C to 1 Mo", "the_last_copy's_wavenumbers_cm-1": "72 161 395 423 435 1914", "structure_Å": "C -0.95 6.20 0.99; O -1.24 5.92 2.08; C 4.68 7.91 1.16; O 4.95 7.75 2.28; C 6.39 0.39 1.13; O 6.18 0.54 2.26; C 3.57 2.98 1.13; O 3.76 2.72 2.24; C 8.95 9.63 1.60; O 8.69 9.35 2.71; C 1.07 2.05 1.09; O 0.88 2.38 2.18"}}, {"copies": 8, "per_nm²": 8.0, "each_further_copy_eV": {"rev-vdW-DF2": -0.79, "r²SCAN+rVV10": -0.85, "optB88-vdW": -0.75, "RPBE": -0.28, "range": "0.57 eV, 85% of their mean size (0.10 eV without RPBE)", "signs": "agree"}, "mean_of_all_copies_eV": {"rev-vdW-DF2": -1.15, "r²SCAN+rVV10": -1.22, "optB88-vdW": -1.12, "RPBE": -0.7}, "in_rev-vdW-DF2": {"copies_by_their_bonds": {"C to 1 Mo": 6, "C to 2 Si": 2}, "bonds_to_the_slab_Å": {"C–Mo": "2.01 to 2.04", "C–Si": "1.97 to 2.03"}, "to_the_nearest_other_copy_Å": "2.62 to 2.84", "mean_bader_charge_e": -0.48, "work_function_eV": 6.11, "largest_move_of_a_slab_atom_Å": 0.24, "the_last_copy_is_bonded": "C to 1 Mo", "the_last_copy's_wavenumbers_cm-1": "86 158 390 421 432 1902", "structure_Å": "C -0.36 6.83 1.22; O -0.35 6.85 2.38; C 2.64 6.31 1.62; O 2.47 6.12 2.77; C 7.89 4.85 1.20; O 7.88 4.80 2.35; C 5.01 7.75 1.03; O 5.44 7.54 2.09; C 6.24 0.32 1.08; O 5.96 0.45 2.20; C 3.45 2.91 1.08; O 3.61 2.64 2.20; C 8.95 9.78 1.62; O 8.78 9.61 2.78; C 0.92 2.23 1.02; O 0.68 2.65 2.08"}}, {"copies": 10, "per_nm²": 9.9, "each_further_copy_eV": {"rev-vdW-DF2": -0.47, "r²SCAN+rVV10": -0.54, "optB88-vdW": -0.43, "RPBE": 0.11, "range": "0.65 eV, 168% of their mean size (0.11 eV without RPBE)", "signs": "differ, but only by RPBE's"}, "mean_of_all_copies_eV": {"rev-vdW-DF2": -1.02, "r²SCAN+rVV10": -1.08, "optB88-vdW": -0.98, "RPBE": -0.53}, "in_rev-vdW-DF2": {"copies_by_their_bonds": {"C to 1 Mo": 6, "C to 2 Si": 4}, "bonds_to_the_slab_Å": {"C–Mo": "2.00 to 2.02", "C–Si": "1.95 to 2.11"}, "to_the_nearest_other_copy_Å": "2.59 to 2.91", "mean_bader_charge_e": -0.52, "work_function_eV": 6.26, "largest_move_of_a_slab_atom_Å": 0.23, "the_last_copy_is_bonded": "C to 2 Si", "the_last_copy's_wavenumbers_cm-1": "91 159 295 403 420 1816", "structure_Å": "C 2.36 6.11 1.60; O 1.99 5.73 2.64; C 8.38 4.81 1.07; O 8.62 4.71 2.20; C 9.04 7.32 1.05; O 8.64 7.55 2.12; C 8.38 1.81 1.60; O 8.40 1.84 2.78; C 6.09 0.52 0.98; O 5.70 0.75 2.05; C 1.27 1.86 1.13; O 1.17 1.97 2.28; C 1.32 8.85 1.61; O 1.53 9.09 2.74; C 4.43 8.11 1.19; O 4.52 8.08 2.34; C 3.56 3.09 1.11; O 3.71 2.90 2.25; C 5.22 5.23 1.60; O 5.50 5.46 2.71"}}, {"copies": 12, "per_nm²": 11.9, "each_further_copy_eV": {"rev-vdW-DF2": -0.17, "r²SCAN+rVV10": -0.26, "optB88-vdW": -0.1, "RPBE": 0.67, "range": "0.93 eV, 310% of their mean size (0.16 eV without RPBE)", "signs": "differ, but only by RPBE's"}, "mean_of_all_copies_eV": {"rev-vdW-DF2": -0.88, "r²SCAN+rVV10": -0.95, "optB88-vdW": -0.84, "RPBE": -0.33}, "in_rev-vdW-DF2": {"copies_by_their_bonds": {"C to 1 Mo": 6, "C to 2 Si": 4, "C to 1 Mo and 1 Si": 2}, "bonds_to_the_slab_Å": {"C–Mo": "1.99 to 2.01", "C–Si": "1.94 to 2.43"}, "to_the_nearest_other_copy_Å": "2.46 to 2.70", "mean_bader_charge_e": -0.5, "work_function_eV": 6.3, "largest_move_of_a_slab_atom_Å": 0.38, "the_last_copy_is_bonded": "C to 1 Mo", "the_last_copy's_wavenumbers_cm-1": "143 199 399 436 480 1901", "structure_Å": "C 5.85 0.85 0.97; O 5.43 1.15 2.01; C 5.16 5.38 1.58; O 5.42 5.71 2.67; C 2.39 0.82 0.98; O 2.81 0.52 2.02; C 8.00 4.80 1.18; O 8.03 4.73 2.33; C -0.73 9.75 1.66; O -0.67 9.86 2.82; C 8.24 1.92 1.65; O 8.17 1.81 2.82; C -0.50 6.87 1.17; O -0.53 6.94 2.33; C 3.44 3.37 1.14; O 3.44 3.29 2.30; C 0.89 2.76 0.86; O 0.61 3.26 1.87; C 6.61 8.92 0.86; O 6.89 8.42 1.87; C 2.35 6.30 1.58; O 2.09 5.98 2.68; C 4.06 8.31 1.14; O 4.06 8.39 2.30"}}, {"copies": 13, "per_nm²": 12.9, "each_further_copy_eV": {"rev-vdW-DF2": 0.56, "r²SCAN+rVV10": 0.46, "optB88-vdW": 0.58, "RPBE": 1.35, "range": "0.89 eV, 121% of their mean size (0.12 eV without RPBE)", "signs": "agree"}, "mean_of_all_copies_eV": {"rev-vdW-DF2": -0.77, "r²SCAN+rVV10": -0.84, "optB88-vdW": -0.73, "RPBE": -0.2}, "in_rev-vdW-DF2": {"copies_by_their_bonds": {"C to 1 Mo": 6, "C to 2 Si": 5, "C to 1 Si": 1, "C to 1 Mo and 1 Si": 1}, "bonds_to_the_slab_Å": {"C–Mo": "1.99 to 2.01", "C–Si": "1.89 to 2.33"}, "to_the_nearest_other_copy_Å": "2.50 to 2.76", "mean_bader_charge_e": -0.52, "work_function_eV": 6.36, "largest_move_of_a_slab_atom_Å": 0.36, "the_last_copy_is_bonded": "C to 2 Si", "the_last_copy's_wavenumbers_cm-1": "144 185 281 401 409 1833", "structure_Å": "C 6.93 0.10 1.15; O 6.89 0.03 2.31; C 7.64 5.02 1.14; O 7.57 5.04 2.30; C 8.92 9.62 1.61; O 8.76 9.44 2.75; C 1.57 1.47 1.14; O 1.60 1.46 2.30; C 0.51 4.20 0.98; O 0.57 4.27 2.13; C 5.99 2.99 1.55; O 5.78 2.70 2.67; C -0.53 6.79 1.13; O -0.58 6.77 2.29; C 3.24 3.44 1.14; O 3.25 3.50 2.30; C 3.75 9.52 0.77; O 3.49 10.08 1.76; C 1.35 8.58 1.67; O 1.42 8.62 2.83; C 5.26 7.53 0.96; O 5.73 7.25 1.99; C 2.83 6.30 1.64; O 2.87 6.33 2.81; C 8.62 2.14 1.63; O 8.74 2.29 2.78"}}, {"copies": 15, "per_nm²": 14.9, "each_further_copy_eV": {"rev-vdW-DF2": 0.42, "r²SCAN+rVV10": 0.34, "optB88-vdW": 0.45, "RPBE": 1.36, "range": "1.02 eV, 159% of their mean size (0.11 eV without RPBE)", "signs": "agree"}, "mean_of_all_copies_eV": {"rev-vdW-DF2": -0.61, "r²SCAN+rVV10": -0.68, "optB88-vdW": -0.57, "RPBE": 0.0}, "in_rev-vdW-DF2": {"copies_by_their_bonds": {"C to 2 Si": 6, "C to 1 Mo": 6, "C to 1 Si": 3}, "bonds_to_the_slab_Å": {"C–Mo": "1.99", "C–Si": "1.89 to 2.03"}, "to_the_nearest_other_copy_Å": "2.61 to 2.77", "mean_bader_charge_e": -0.53, "work_function_eV": 6.41, "largest_move_of_a_slab_atom_Å": 0.16, "the_last_copy_is_bonded": "C to 1 Si", "the_last_copy's_wavenumbers_cm-1": "197 204 298 312 393 1969", "structure_Å": "C 6.96 7.52 0.99; O 6.96 7.52 2.14; C 2.48 6.29 1.59; O 2.36 6.16 2.74; C 5.00 5.41 1.59; O 5.12 5.53 2.74; C 6.07 2.96 1.59; O 5.95 2.83 2.74; C 1.42 1.56 1.13; O 1.42 1.56 2.29; C 8.92 9.63 1.59; O 8.80 9.50 2.74; C -0.39 6.81 1.13; O -0.40 6.81 2.29; C 7.87 4.89 1.13; O 7.87 4.90 2.29; C 3.20 3.47 1.13; O 3.20 3.47 2.29; C 8.59 2.07 1.59; O 8.71 2.20 2.74; C 0.51 4.18 0.99; O 0.51 4.19 2.14; C 4.28 8.23 1.13; O 4.28 8.24 2.29; C 1.41 8.74 1.59; O 1.53 8.87 2.74; C 6.80 0.13 1.13; O 6.79 0.13 2.29; C 4.11 0.84 0.99; O 4.11 0.85 2.14"}}], "denser_layers": "With 16 copies DFT's relaxations left no such layer: a copy rose out of contact with the slab (1 start). Beyond 12 in the cell further copies are unbound against CO(g) in every method, so those rows are forced packings. A real layer may saturate well before that.", "whether_the_methods_agree_on_further_copies": {"margin_eV": 0.05, "on_each_member's_sign": {"agree": 7, "disagree": 2}, "on_each_pair's_order": {"agree": 34, "disagree": 0, "too_close_to_tell": 2}}, "run_times": ["a search for a fragment's layers with the learned potential PET-MAD (90 atoms): 2,141 s on 16 vCPUs (Intel Xeon).", "anneals by molecular dynamics, and relaxations with a learned potential, and not DFT, 10 runs (56 to 86 atoms): 25 to 126 s each on one shared H100.", "relaxations with a learned potential, and not DFT, 10 runs (56 to 86 atoms): 1 to 4 s each on one shared H100.", "rev-vdW-DF2 relaxation of a slab in our DFT code, 36 runs (54 to 86 atoms): 19 to 772 s each on 16 vCPUs (AMD EPYC, Intel Xeon).", "rev-vdW-DF2 single point on a slab in our DFT code, with a search for lower electronic states, 11 runs (54 to 84 atoms): 14 to 522 s each on 16 vCPUs (AMD EPYC, Intel Xeon).", "r²SCAN+rVV10 single point on a slab in our DFT code, with a search for lower electronic states, 10 runs (54 to 84 atoms): 70 to 378 s each on 16 vCPUs (AMD EPYC, Intel Xeon).", "optB88-vdW single point on a slab in our DFT code, with a search for lower electronic states, 10 runs (54 to 84 atoms): 19 to 113 s each on 16 vCPUs (AMD EPYC, Intel Xeon).", "RPBE single point on a slab in our DFT code, with a search for lower electronic states, 10 runs (54 to 84 atoms): 16 to 80 s each on 16 vCPUs (AMD EPYC, Intel Xeon).", "rev-vdW-DF2 force constants of an adsorbate by finite differences in our DFT code, 9 runs (56 to 84 atoms): 103 to 270 s each on 16 vCPUs (AMD EPYC, Intel Xeon)."]}